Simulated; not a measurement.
{"formula": "GaAs", "crystal": "GaAs", "space_group": "F-43m", "property": "how much a point defect lowers the lattice thermal conductivity", "of": {"defect": "Pb on Ga's site", "site": "4a (0, 0, 0)", "charge": 1, "unpaired_electrons": 0, "guest's_distance_from_that_site_in_r²SCAN_Å": 0.0, "masses_amu": {"Pb": 207.2, "Ga": 69.7}, "1e20_per_cm3_as_percent_of_the_atoms": 0.23}, "series": ["Defects on Ga's site in GaAs, at a charge of +1, as scatterers of heat", "Pb on Ga's site in GaAs, at each charge, as a scatterer of heat", "Pb on Ga's site in different crystals, at a charge of +1, as a scatterer of heat"], "method": {"programs": "VASP 6.6.1 for the forces, phono3py 4.13 for three-phonon scattering and the Boltzmann equation, FourPhonon 1.3 for four-phonon scattering, and our own scripts for the sum over the three lowest branches, isotope scattering (by Tamura's formula), relaxations, force constants and T-matrix", "steps": ["The defect's spin and starting structure were taken from a separate search of ours in VASP, among several structures. By that search's energies in r²SCAN, set against HSE06's band edges, this is its stable charge for Fermi levels from 0 to 1.2 eV above the valence-band top, in a gap of 1.36 eV.", "It was relaxed in r²SCAN in supercells of 64 and 216 sites, and from r²SCAN's structure in HSE06 and in PBEsol in 64, each at that method's own lattice constants, in a uniform background charge. Since one k-point can distort a defect in the small supercell, r²SCAN relaxed it there with 4 symmetric ones, and the force that one alone then leaves was taken out of the other two methods' relaxations. Its distances and stretching constants are given for the large supercell in r²SCAN, and for the small one in the other two.", "In each of those, force constants were calculated for the guest and its first neighbours, and for any far-moved or spin-bearing atoms and their neighbours, by moves of ±0.02 Å, with symmetry used for equivalent atoms. In r²SCAN's small supercell that was done for the nearest 17 atoms, out to about the second neighbours, and every method takes the outer ones' part from there. HSE06 and PBEsol take the change from the small supercell to the large one from r²SCAN. Further out, to about 11 Å, the change in the force constants comes from the defect's strain and the pure crystal's third-order constants.", "Each phonon's rate of scattering is the T-matrix's, which holds to all orders for one defect in an endless crystal (after Mingo and others, 2010). It's averaged over the defect's orientations, multiplied by the concentration, and added to the phonon's other rates. A rate that is given for a frequency is a weighted mean over the phonons within about 12% of it, each scaled to it as the fourth power (or within about 20% and as the square, for the pure crystal's). So near a sharp resonance it can be far from the rate at that very frequency. Mass and bonds interfere, so their separate parts don't add up to the whole. A resonance here is a frequency at which one scattering channel's phase shift rises through an odd multiple of π/2, where that channel scatters as strongly as it can. It may be sharp or very broad, and is counted only if the shift goes on by at least 0.1π before it falls back. The shifts are found with the crystal's spectrum smoothed over about 0.2% of its highest frequency, so a resonance that needs a sharper feature of that spectrum, such as a flat band's edge, isn't counted. In 200 tests on coarser grids of frequencies and wavevectors, 96% gave the same result within 3%. In the others the lowest resonance moved by up to 60%, or was found on only one grid.", "The pure crystal was relaxed in each method, at 0 K and with no thermal expansion. HSE06's was relaxed in r²SCAN with the hybrid's change in the forces and stress added, as found in a supercell of 64 atoms.", "Its harmonic force constants come from moving each atom by ±0.02 Å, in r²SCAN in a supercell of 216 atoms. HSE06's and PBEsol's are those, plus the method's own difference from r²SCAN in 64 atoms. Each supercell has one k-point, away from Γ, and a cutoff of 420 eV. The host's Ga has its d shell in the PAW core. The dipoles' long-range part has VASP's Born charges in PBEsol, and the electronic permittivity in r²SCAN from our DFT code. It's multiplied by 1.01 in HSE06 and 0.88 in PBEsol, as fitted to their distant force constants.", "Its third- and fourth-order constants were fitted to the forces in small, randomly shaken supercells, in r²SCAN and in PBEsol. HSE06 has no fit of its own. It takes r²SCAN's, with the third order multiplied by 1.03, the ratio of the two methods' cubic forces in one shaken supercell.", "The conductivity is the lattice's alone, with three-phonon, four-phonon and natural isotope scattering, and is a mean over directions unless one is named. Relaxation times were summed over a mesh of 29,791 wavevectors, except in the three lowest branches, which our own script summed over 6,000 distinct ones that crowd towards Γ. There the three- and four-phonon rates are interpolated, with the three-phonon ones near Γ calculated on meshes two and four times as fine. For longer waves than were calculated, both are taken to fall as the square of the frequency. What the full solution of the Boltzmann equation adds to the relaxation times' result was taken from a mesh of 9,261 wavevectors, and the tunnelling between branches was added."], "known_error": "This method missed our pass mark against measurements at 300 K. For 11 impurities that give few free carriers, r²SCAN's added thermal resistivity is typically off by a factor of 1.6, either way, where the mark was 1.5. The worst three are off by 2.5 to 3, and the conductivity itself typically by 22%. Of 21 pairs of their samples that differ clearly, 15 are in the right order. A twelfth impurity gave no result. It's much worse for dopants that give free carriers. For five in Si, 3C-SiC and GaN, the measured added resistivity is typically four times r²SCAN's, and can be far more, probably because the carriers' own scattering is left out. So these values aren't those of a crystal with that many free carriers. The change in the force constants is cut off beyond the nearest atoms, in every method alike. Against r²SCAN's own forces for a frozen sound wave, on ten dopants, that put the bonds' part of the scattering off by about 10% in the middle of the acoustic band, and by a typical factor of 1.5 (2.7 at worst) at the lowest frequencies tested, either way. Against published calculations of 12 defects, r²SCAN's added resistivity is within 40% for nine. For three shallow dopants it's about two to four times smaller than theirs, which we haven't explained."}, "results": {"r²SCAN": {"mean_conductivity_at_300_K_without_free_carriers_W_per_m_K": {"pure": 43.2, "1e17 per cm³": 43.0, "1e18 per cm³": 42.1, "1e19 per cm³": 37.2, "1e20 per cm³": 24.8, "1e21 per cm³": 10.8}, "defects_per_cm3_that_lower_it_by": {"a tenth": 6.1e+18, "half": 1.6e+20}, "with_1e20_defects_per_cm3": {"fall_at_300_K_percent": 43, "added_thermal_resistivity_at_300_K_m_K_per_kW": 17, "conductivity_at_300_K_with_part_of_the_scattering_W_per_m_K": {"the change of mass alone": 25.7, "the change of the bonds alone": 37.4}, "other_conductivities_W_per_m_K": {"at 200 K": {"pure": 70.5, "with_defects": 34.5}, "at 400 K": {"pure": 30.7, "with_defects": 19.4}, "at 600 K": {"pure": 19.0, "with_defects": 13.4}, "with boundaries that limit free paths to 20 nm, at 300 K": {"pure": 7.19, "with_defects": 5.78}, "with boundaries that limit free paths to 100 nm, at 300 K": {"pure": 16.6, "with_defects": 11.0}, "with boundaries that limit free paths to 1000 nm, at 300 K": {"pure": 31.2, "with_defects": 17.4}}, "below_which_half_of_the_heat_is_carried_by_relaxation_times_at_300_K": {"frequency_THz": {"pure": 1.8}, "free_path_nm": {"pure": 190}}, "mean_scattering_rates_of_phonons_at_300_K_per_ns": {"0.5 THz": {"by_the_defects": 0.054, "by_their_mass_alone": 0.047, "by_their_bonds_alone": 0.0042, "in_the_pure_crystal": 2.2}, "1 THz": {"by_the_defects": 1.9, "by_their_mass_alone": 1.3, "by_their_bonds_alone": 0.096, "in_the_pure_crystal": 4.8}, "1.5 THz": {"by_the_defects": 120, "by_their_mass_alone": 33, "by_their_bonds_alone": 0.98, "in_the_pure_crystal": 9.0}, "2 THz": {"by_the_defects": 50, "by_their_mass_alone": 62, "by_their_bonds_alone": 20, "in_the_pure_crystal": 30}, "3 THz": {"by_the_defects": 34, "by_their_mass_alone": 26, "by_their_bonds_alone": 14, "in_the_pure_crystal": 49}, "4 THz": {"by_the_defects": 11, "by_their_mass_alone": 10, "by_their_bonds_alone": 0.43, "in_the_pure_crystal": 85}}}, "lowest_resonance": {"frequency_THz": 1.6}, "the_guest's_neighbours": [{"to": "4 As", "distance_Å": 2.67, "stretching_constant_eV_per_Å2": 6.4}], "Ga's_neighbours_in_the_pure_crystal": [{"to": "4 As", "distance_Å": 2.46, "stretching_constant_eV_per_Å2": 5.9}], "principal_stiffnesses_against_moving_that_atom_alone_eV_per_Å2": {"Pb": [10.3, 10.3, 10.3], "Ga in the pure crystal": [9.6, 9.6, 9.6]}}, "HSE06": {"mean_conductivity_at_300_K_without_free_carriers_W_per_m_K": {"pure": 46.9, "1e17 per cm³": 46.8, "1e18 per cm³": 45.7, "1e19 per cm³": 40.1, "1e20 per cm³": 26.4, "1e21 per cm³": 11.5}, "defects_per_cm3_that_lower_it_by": {"a tenth": 5.7e+18, "half": 1.5e+20}, "with_1e20_defects_per_cm3": {"fall_at_300_K_percent": 44, "added_thermal_resistivity_at_300_K_m_K_per_kW": 17, "conductivity_at_300_K_with_part_of_the_scattering_W_per_m_K": {"the change of mass alone": 27.4, "the change of the bonds alone": 41.0}, "other_conductivities_W_per_m_K": {"at 200 K": {"pure": 76.5, "with_defects": 36.8}, "at 400 K": {"pure": 33.4, "with_defects": 20.8}, "at 600 K": {"pure": 20.8, "with_defects": 14.5}, "with boundaries that limit free paths to 20 nm, at 300 K": {"pure": 7.42, "with_defects": 5.94}, "with boundaries that limit free paths to 100 nm, at 300 K": {"pure": 17.3, "with_defects": 11.4}, "with boundaries that limit free paths to 1000 nm, at 300 K": {"pure": 33.3, "with_defects": 18.2}}, "below_which_half_of_the_heat_is_carried_by_relaxation_times_at_300_K": {"frequency_THz": {"pure": 1.8}, "free_path_nm": {"pure": 220}}, "mean_scattering_rates_of_phonons_at_300_K_per_ns": {"0.5 THz": {"by_the_defects": 0.051, "by_their_mass_alone": 0.045, "by_their_bonds_alone": 0.0036, "in_the_pure_crystal": 1.9}, "1 THz": {"by_the_defects": 1.7, "by_their_mass_alone": 1.2, "by_their_bonds_alone": 0.079, "in_the_pure_crystal": 4.4}, "1.5 THz": {"by_the_defects": 87, "by_their_mass_alone": 27, "by_their_bonds_alone": 0.73, "in_the_pure_crystal": 7.9}, "2 THz": {"by_the_defects": 53, "by_their_mass_alone": 69, "by_their_bonds_alone": 14, "in_the_pure_crystal": 27}, "3 THz": {"by_the_defects": 34, "by_their_mass_alone": 26, "by_their_bonds_alone": 14, "in_the_pure_crystal": 50}, "4 THz": {"by_the_defects": 9.6, "by_their_mass_alone": 8.7, "by_their_bonds_alone": 0.39, "in_the_pure_crystal": 70}}}, "lowest_resonance": {"frequency_THz": 1.7}, "the_guest's_neighbours": [{"to": "4 As", "distance_Å": 2.65, "stretching_constant_eV_per_Å2": 6.9}], "Ga's_neighbours_in_the_pure_crystal": [{"to": "4 As", "distance_Å": 2.45, "stretching_constant_eV_per_Å2": 6.1}], "principal_stiffnesses_against_moving_that_atom_alone_eV_per_Å2": {"Pb": [10.8, 10.8, 10.8], "Ga in the pure crystal": [10.0, 10.0, 10.0]}}, "PBEsol": {"mean_conductivity_at_300_K_without_free_carriers_W_per_m_K": {"pure": 36.9, "1e17 per cm³": 36.8, "1e18 per cm³": 36.1, "1e19 per cm³": 32.0, "1e20 per cm³": 21.9, "1e21 per cm³": 10.3}, "defects_per_cm3_that_lower_it_by": {"a tenth": 6.3e+18, "half": 1.9e+20}, "with_1e20_defects_per_cm3": {"fall_at_300_K_percent": 41, "added_thermal_resistivity_at_300_K_m_K_per_kW": 19, "conductivity_at_300_K_with_part_of_the_scattering_W_per_m_K": {"the change of mass alone": 22.6, "the change of the bonds alone": 32.7}, "other_conductivities_W_per_m_K": {"at 200 K": {"pure": 61.0, "with_defects": 31.2}, "at 400 K": {"pure": 26.2, "with_defects": 17.0}, "at 600 K": {"pure": 16.1, "with_defects": 11.6}, "with boundaries that limit free paths to 20 nm, at 300 K": {"pure": 6.14, "with_defects": 5.04}, "with boundaries that limit free paths to 100 nm, at 300 K": {"pure": 13.6, "with_defects": 9.36}, "with boundaries that limit free paths to 1000 nm, at 300 K": {"pure": 25.8, "with_defects": 14.8}}, "below_which_half_of_the_heat_is_carried_by_relaxation_times_at_300_K": {"frequency_THz": {"pure": 1.6}, "free_path_nm": {"pure": 250}}, "mean_scattering_rates_of_phonons_at_300_K_per_ns": {"0.5 THz": {"by_the_defects": 0.069, "by_their_mass_alone": 0.06, "by_their_bonds_alone": 0.0049, "in_the_pure_crystal": 1.9}, "1 THz": {"by_the_defects": 3.0, "by_their_mass_alone": 2.0, "by_their_bonds_alone": 0.12, "in_the_pure_crystal": 5.0}, "1.5 THz": {"by_the_defects": 140, "by_their_mass_alone": 69, "by_their_bonds_alone": 1.7, "in_the_pure_crystal": 11}, "2 THz": {"by_the_defects": 41, "by_their_mass_alone": 39, "by_their_bonds_alone": 29, "in_the_pure_crystal": 44}, "3 THz": {"by_the_defects": 32, "by_their_mass_alone": 24, "by_their_bonds_alone": 14, "in_the_pure_crystal": 70}, "4 THz": {"by_the_defects": 16, "by_their_mass_alone": 16, "by_their_bonds_alone": 0.91, "in_the_pure_crystal": 130}}}, "lowest_resonance": {"frequency_THz": 1.5}, "the_guest's_neighbours": [{"to": "4 As", "distance_Å": 2.67, "stretching_constant_eV_per_Å2": 6.3}], "Ga's_neighbours_in_the_pure_crystal": [{"to": "4 As", "distance_Å": 2.46, "stretching_constant_eV_per_Å2": 5.9}], "principal_stiffnesses_against_moving_that_atom_alone_eV_per_Å2": {"Pb": [9.8, 9.8, 9.8], "Ga in the pure crystal": [9.3, 9.3, 9.3]}}}, "agreement": "At 300 K, 1e20 of these defects per cm³ lower the mean conductivity by 43% in r²SCAN, 44% in HSE06 and 41% in PBEsol. So the methods agree closely on the added resistivity, whose largest value is 1.12 times the smallest. Beside that of the Ga that it replaces, the guest's mean stiffness is 8% higher in r²SCAN, 8% higher in HSE06 and 5% higher in PBEsol. In every method the change of mass alone scatters more than that of the bonds. The lowest resonance is at 1.6 THz in r²SCAN, 1.7 THz in HSE06 and 1.5 THz in PBEsol.", "structure": {"host": {"cell_in_Å": {"r²SCAN": {"a": 5.672}, "HSE06": {"a": 5.667}, "PBEsol": {"a": 5.683}}, "sites_in_r²SCAN": [["Ga", "4a", 0.0, 0.0, 0.0], ["As", "4c", 0.25, 0.25, 0.25]], "starting_structure": "a measured one from the Crystallography Open Database"}, "the_guest's_place_in_r²SCAN_as_fractions_of_the_cell": [0.0, 0.0, 0.0], "nearby_atoms_in_r²SCAN_in_Å_from_the_guest_with_x_along_a_and_y_in_the_plane_of_a_and_b": [["Pb", 0.0, 0.0, 0.0], ["As", 1.54, 1.54, 1.54], ["As", -1.54, -1.54, 1.54], ["As", -1.54, 1.54, -1.54], ["As", 1.54, -1.54, -1.54], ["Ga", 2.89, 2.89, -0.02], ["Ga", -2.89, -2.89, -0.02], ["Ga", -2.89, -0.02, -2.89], ["Ga", 0.02, 2.89, -2.89], ["Ga", 2.89, -0.02, 2.89], ["Ga", 0.02, -2.89, 2.89], ["Ga", 2.89, -2.89, 0.02], ["Ga", -0.02, -2.89, -2.89], ["Ga", 2.89, 0.02, -2.89], ["Ga", -2.89, 2.89, 0.02], ["Ga", -2.89, 0.02, 2.89], ["Ga", -0.02, 2.89, 2.89]]}, "notes": {"on all the methods": ["These values are for this defect alone, spread at random, with no clusters or precipitates. The higher concentrations may be far more than the crystal can dissolve.", "A charged defect comes with free carriers or with other defects that balance its charge, and their own scattering is left out, as is any heat that carriers conduct. For a shallow dopant, the free carriers can scatter more than the dopant does.", "The charge's pull on the ions is included only within the supercell. In 16 tests in r²SCAN, carrying it on to 11 Å by Coulomb's law typically raised the added resistivity by about 10% (from −4 to +21%), so it's probably a little low here, unless other charges screen that pull. The rates at the lowest frequencies typically rose by half, and at most nearly threefold, while some others fell. In 56 more tests it moved the lowest resonance by over 10% in about a tenth, and at most by a factor of two.", "Spin–orbit coupling is left out.", "In r²SCAN, the added resistivity at 1e20 per cm³ changes by 1.1% without the finest mesh of wavevectors, by relaxation times, and by 2.7% if the second neighbours' own force constants come from the strain alone.", "In the small supercell, one k-point leaves a force of up to 0.10 eV/Å in r²SCAN on the structure that was relaxed with several. So the defect feels its periodic images strongly there, and the other methods' differences from r²SCAN are less sure.", "The pure crystal's own force constants and scattering rates were calculated once beforehand, in 113 core-hours, which the runs below leave out.", "VASP prints its BRMIX warning once in a charged cell's first, rough run, since that starts from neutral atoms' density. That one is harmless."], "on r²SCAN": ["Left free, it lost some of the symmetry of r²SCAN's structure in the small supercell, but gained under 1 meV by that. The single k-point lacks that symmetry too and is the likely cause, so it was relaxed again with the symmetry held, and that is the structure used."]}, "run_times": ["r²SCAN relaxation in VASP, 3 runs (64 to 216 atoms): 377 to 864 s each on 32 vCPUs (AMD EPYC, Intel Xeon).", "r²SCAN relaxation in VASP (64 atoms): 82 s on 16 vCPUs (Intel Xeon).", "r²SCAN force constants in VASP (64 atoms): 759 s on 16 vCPUs (Intel Xeon).", "the change in the force constants, and the supercell's stability, 4 runs: 2 to 3 s each on 4 vCPUs (AMD EPYC, Intel Xeon).", "r²SCAN force constants in VASP, 2 runs (216 atoms): 870 to 1,214 s each on 32 vCPUs (AMD EPYC, Intel Xeon).", "the T-matrix, and the Boltzmann equation in phono3py, 3 runs: 286 to 316 s each on 16 vCPUs (Intel Xeon).", "the scattering's phase shifts, for any resonances, 3 runs: 62 to 102 s each on 16 vCPUs (AMD EPYC).", "HSE06 relaxation in VASP (64 atoms): 352 s on 16 vCPUs (Intel Xeon).", "HSE06 force constants in VASP (64 atoms): 1,404 s on 16 vCPUs (AMD EPYC).", "PBEsol relaxation in VASP (64 atoms): 65 s on 16 vCPUs (AMD EPYC).", "PBEsol force constants in VASP (64 atoms): 186 s on 16 vCPUs (AMD EPYC)."]}